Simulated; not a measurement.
{"formula": "Ag2Cr2GeS6", "space_group": "C2/m", "property": "surface energy and band edges", "of": {"face": "(0 1 0)", "termination": "half a plane of GeS2, with AgCr at 1.66 Å beneath it as cut"}, "method": {"name": "r²SCAN on a slab, with HSE06 for the band edges that are marked so", "program": "dft", "known_error": "Magnets with a gap are untested, and on ten faces of other crystals ionisation energies were on average 0.8 eV too low in r²SCAN and 0.4 eV off in HSE06, and up to 1.7 and 1.1 too low."}, "notes": ["The slab was started in the crystal's magnetic order, and no other was tried at the face.", "The band edges are the crystal's own, and leave out the face's states in the gap.", "The moments are sizes, for each element's outermost atoms, however deep those lie. Each is within a sphere whose radius is about 0.4 of its atom's shortest bond, so a change in that bond at the face changes the value by that alone.", "The cut leaves half of one plane on each side, and a face that ends in a whole plane can have very different values.", "The cut breaks 4.6 Cr–S (2.38 Å) and 4.6 Ge–S (2.40 Å) bonds per nm², for the two new faces together.", "The slab's atoms weren't shaken in DFT, so any distortion that orders the orbitals at the face may have been missed. In our tests with a U on six faces whose ions have a choice of orbitals, shaking lowered two surface energies, by 12 and 23%.", "The slab is bare and stoichiometric. A learned potential (PET-OMat) chose its cut and starting positions, from which r²SCAN relaxed it, with its middle held. A reconstruction may have been missed.", "The remaining notes are on the crystal's structure and ground state.", "r²SCAN can choose the wrong magnetic order, or give one to a crystal that really has none."], "caution": "The crystal's structure or ground state is in some doubt; see the notes after the results.", "structure": {"cell": {"a": 6.087, "b": 10.418, "c": 7.274, "beta": 98.67}, "sites": [["Ag", "4g", 0, 0.1601, 0], ["Cr", "4h", 0, 0.3409, 0.5], ["Ge", "2c", 0, 0, 0.5], ["S", "4i", 0.3583, 0, 0.6863], ["S", "8j", 0.1359, 0.1687, 0.3215]], "relaxed_in": "r²SCAN", "starting_structure": "a calculated one from the Alexandria database", "slab": {"atoms": 88, "thickness_A": 20.8, "surface_cell": {"a": 6.09, "b": 14.9, "gamma": 105.2}}}, "values": {"surface_energy_J_per_m2": 0.58, "ionisation_energy_eV": 6.37, "electron_affinity_eV": 4.9, "ionisation_energy_hse06_eV": 6.76, "electron_affinity_hse06_eV": 4.69, "gap_at_face_eV": 0.96, "filled_surface_states_above_valence_top_eV": 0.33, "empty_surface_states_below_conduction_bottom_eV": 0.18, "tensile_surface_stress_averaged_over_directions_N_per_m": 0.2, "outer_atoms_move_out_from_slab_middle_A": {"S": 0.24, "Ge": -0.42}, "moment_within_spheres_of_topmost_atoms_μB": {"Cr": 2.74}, "their_moment_within_spheres_in_the_crystal_μB": {"Cr": 2.66}}, "ground_state": {"method": "r²SCAN", "program": "dft", "energy_above_hull_meV_per_atom": 38, "magnetic_order": "antiferromagnetic"}, "notes_on_the_results": {"notes": ["Another cut of this face gives 0.62 J/m², as the mean of its two sides.", "The remaining notes are on the crystal's structure and ground state.", "Without a U, the gap in r²SCAN of a compound with moments on an open d shell can be several times too narrow."]}, "run_times": {"this_property": ["The learned potential PET-OMat, first guess at the structure, which DFT may not use (22 atoms): 14 s on 4 vCPUs (AMD EPYC).", "The learned potential PET-OMat, screening and relaxations of candidate slabs, 4 runs: from 85 s (at most 96 atoms, 1 face) to 6.0 min (at most 96 atoms, 12 faces) on 16 vCPUs (AMD EPYC), summing to 14 min.", "r²SCAN relaxation in a fixed cell, 8 runs (spin-polarised, cell with vacuum): from 67 s (44 atoms, 6 k-points, 8 steps) to 5.2 min (88 atoms, 8 k-points, 7 steps) on 16 vCPUs, summing to 20 min.", "r²SCAN single point, 17 runs (spin-polarised): from 8 s (22 atoms, 32 k-points) to 3.2 min (132 atoms, 6 k-points, cell with vacuum) on 16 vCPUs, summing to 18 min.", "r²SCAN single point with band energies, 4 runs (spin-polarised, cell with vacuum): from 2.1 min (66 atoms, 8 k-points, bands at 17 k-points) to 7.2 min (132 atoms, 6 k-points, bands at 14 k-points) on 16 vCPUs, summing to 17 min.", "r²SCAN single point with band energies (22 atoms, 18 k-points, bands at 1 k-point, spin-polarised): 19 s on 4 vCPUs (AMD EPYC).", "HSE06 single point with band energies (22 atoms, 18 k-points, bands at 3 k-points, spin-polarised): 51 s on 16 vCPUs (AMD EPYC).", "HSE06 single point, 4 runs (spin-polarised, cell with vacuum): from 2.6 min (44 atoms, 4 k-points) to 15 min (66 atoms, 6 k-points) on 16 vCPUs, summing to 28 min.", "Together these used 26 vCPU-hours.", "These runs were for 4 cuts of its faces together."]}}